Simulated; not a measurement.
{"formula": "Sb2Te2Se", "space_group": "R-3m", "property": "point defect", "of": {"defect": "N on Te's site"}, "method": {"name": "HSE06 supercell at one k-point, with the atoms held where r²SCAN+rVV10 left them after a search in PBEsol, and corrected for its size", "program": "VASP 6.6.1, with our DFT code for the band gap and the permittivities, and pydefect 0.10.1 for the correction", "known_error": "Only two deep acceptors' levels were checked, which were 0.06 and 0.13 eV deeper than measured."}, "notes": ["Only the nearest neighbours are listed, so longer bonds may be left out.", "A shallow level's depth isn't the hybrid's own, since the model takes its mass and permittivity from the study in r²SCAN.", "The remaining notes are on the crystal's structure and ground state.", "The ground state's two gaps alone don't show whether spin–orbit coupling has inverted the bands.", "Without spin–orbit coupling, a narrow gap in r²SCAN+rVV10 of a compound of Sb, Te, Hg or Tl can be too wide as well as too narrow.", "With spin–orbit coupling a gap in r²SCAN+rVV10 is usually too narrow, unless the bands are inverted, so it needn't be nearer the real one than the gap without."], "caution": "Some of these results are doubtful; see the notes after them.", "values": {"host_band_gap_eV": 0.35, "stable_charges": [0, -1], "transition_levels": [{"charges": "0/-1", "above_valence_band_eV": 0.0, "below_conduction_band_eV": 0.35, "kind": "shallow acceptor"}]}, "structure": {"cell": {"a": 4.199, "c": 30.499}, "sites": [["Sb", "6c", 0, 0, 0.3919], ["Te", "6c", 0, 0, 0.218], ["Se", "3a", 0, 0, 0]], "relaxed_in": "r²SCAN+rVV10", "starting_structure": "a measured one from the Crystallography Open Database"}, "ground_state": {"method": "r²SCAN+rVV10", "program": "our DFT code", "energy_above_hull_meV_per_atom": 0, "magnetic_order": "none"}, "notes_on_the_results": {"notes": ["Charges from +1 to −1 were calculated, in a supercell of 50 atoms whose images lie 11.1 Å apart. There, at one mean-value k-point, away from Γ, VASP relaxed six defect structures with PBEsol, and then, with r²SCAN+rVV10, the best at each charge that the defect held. A relaxation stops, often at its first step in the second functional, once it is predicted to gain under 4 meV more in the first or 8 meV in the second, and that gain is counted. One that runs out of steps may have up to 50 meV left. The size correction (after Kumagai and Oba) uses a static permittivity of 20 to 151 by axis, from our DFT code's perturbation theory with r²SCAN. That functional gives this crystal a direct gap of only 0.21 eV, so the permittivity is a rough one, from a coarse k-mesh that avoids the points of high symmetry.", "VASP then ran HSE06 on two of the defect's structures and on the perfect cell, with the atoms held. Those are the states that were stable in r²SCAN or might become so, and the hybrid hasn't tested any other charge. The valence-band top is the perfect cell's highest level, moved by r²SCAN's step from its k-point to the true top, and the gap of 0.3 eV is HSE06's by our DFT code. These values leave out spin–orbit coupling, which narrows the ground state's gap by 0.11 eV.", "As the Fermi level rises through the gap, the defect's charge goes from 0 to −1. (0/−1) is shallow: no deeper state of its hole was found, and a hydrogen-like model with a calculated band mass of 0.15 free-electron masses binds it by under 0.01 eV. No positive state was found to be stable in the gap.", "Counting from the valence-band top, the study from r²SCAN+rVV10's energies, in the same gap, has (0/−1) shallow, under 0.01 eV from the valence-band top by a hydrogen-like model.", "At a charge of −1, it has 3 Sb at 2.13 Å, where Te had 3 Sb at 2.98 Å, and lies 1.1 Å off the site.", "In HSE06 some of the charge is in a band at a charge of 0, so that state is left out.", "These further numbers aren't settled. A state at a charge of 0 isn't counted, since some of the charge is in a band. If it is counted, then by HSE06's own states, at 0 and −1, (0/−1) lies 0.28 eV inside the valence band. The energy of so spread a hole depends on the cell. At its one k-point, the perfect crystal's highest filled level lies 0.34 eV below the valence-band top, and the hole gains up to 0.08 eV by exchange with itself.", "The remaining notes are on the crystal's structure and ground state.", "Learned potentials relaxed some other structures of this formula and put them higher, and DFT didn't calculate them, so one may still be lower."]}, "run_times": {"this_property": ["Our DFT code, r²SCAN single point, 2 runs (5 atoms): 6 s (100 k-points) and 8 s (338 k-points) on 4 vCPUs (AMD EPYC).", "Our DFT code, r²SCAN single point with band energies, 4 runs (5 atoms): from 3 s (121 k-points, bands at 4 k-points) to 10 s (169 k-points, bands at 88 k-points) on 4 vCPUs (AMD EPYC), summing to 22 s.", "Our DFT code, HSE06 single point with band energies, 4 runs (5 atoms, 100 k-points): from 37 s (bands at 3 k-points) to 56 s (bands at 4 k-points) on 16 vCPUs (AMD EPYC), summing to 3.1 min.", "Our DFT code, r²SCAN DFPT permittivity and Born charges with their ground state (5 atoms, 64 k-points): 3.5 min on 4 vCPUs (AMD EPYC).", "Our DFT code, r²SCAN DFPT Γ-point phonons with their ground state (5 atoms, 64 k-points): 4.2 min on 4 vCPUs (AMD EPYC).", "pydefect, finite-size charge corrections, 6 runs: 2 to 3 s each on 4 vCPUs (AMD EPYC), summing to 15 s.", "Its runs, timed or not, include those on the perfect crystal, and the semilocal search for the defect's structures."]}}